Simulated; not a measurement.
{"subject": "Diffusion of one Cu adatom at an A step (with a square microfacet), with Ti in every second site of its edge, of Cu(111)", "series": ["Cu adatoms at an A step (with a square microfacet) of Cu(111), with a solute in its edge, in which the solute changes"], "substrate": "The cell has Cu₇₈Ti₂ and one adatom, in 10.08 × 10.39 Å at 90°, and is 23.7 Å high. It was cut from the fcc crystal (a = 3.564 Å in PBEsol), with close-packed rows along x, and its lowest 40 atoms are held. The slab is the vicinal (3 2 2) face, whose straight steps have no kinks and lie only four or five rows apart. The added element's arrangement is a chosen model, and wasn't compared with others, such as mixed, clustered or misfitted ones. In PBEsol the slab's moments of over 0.3 μB are all parallel. The clean slab was relaxed in each semilocal method, also from one random shake, which found nothing lower by over 0.02 eV. No other reconstruction was tried, whatever the real face does.", "method": {"PBEsol": "Plane-wave PAW in the DFT code, with a cutoff of 420 eV (the middle of a smooth one), 3 × 3 k-points centred on Γ, Gaussian smearing of 0.15 eV extrapolated to zero, and a dipole correction. Spin is collinear, with a free moment. Each site and saddle is converged to 0.03 eV/Å on DFT's own forces, and each saddle's DFT curvature along its path is negative or nearly zero, unless a doubt says otherwise. Forces had an SCF tolerance of 1e-6 eV an atom, which is looser than the default. Each energy had the default, and the program's search for lower electronic states. In a magnetic slab that search keeps the order of the slab's moments.", "r²SCAN+rVV10": "Converged in the same way at its own lattice constant (-0.1%), with a cutoff of 450 eV. Its points began at PBEsol's, and it had no search of its own for other sites or paths.", "RPBE": "Converged in the same way at its own lattice constant (+3.1%), with a cutoff of 420 eV. Its points began at PBEsol's, and it had no search of its own for other sites or paths.", "search": "The learned potential PET-MAD-S v1.6.0 and then PET-OMAD-S v1.0.0, corrected to this case's 44 PBEsol points, proposed the structures. From 24 unlike places it found 6 sites and traced 6 paths between sites, and 6 exchanges with one surface atom, of which DFT followed the lowest if it came within about 0.6 eV of the hops. Every energy here is DFT's, but which sites a saddle joins, and the stability of each point in other directions, rest on that corrected potential.", "left_out": "The energies have no zero-point or thermal part, and no spin–orbit coupling. The cell is neutral, and the surface has no defects but those named."}, "known_errors": ["Against 5 measured barriers along steps, r²SCAN+rVV10's median error is 35% (0.27 eV), and against 10 measured Ehrlich–Schwoebel barriers it is 0.15 eV (120% of their mean size), with 0.68 eV the worst. PBEsol's are 39% and 136%, and RPBE's 30% and 98%. Always guessing the median measured value would err by 18% and 0.05 eV (44%), so both miss our marks. It was noticed afterwards that one measured descent probably counts from a trap at the step's brink. Counted so, r²SCAN+rVV10's median error falls to 0.10 eV (85%), which still misses. Real steps have kinks, at which descent can be easier. On flat faces, mostly of metals, r²SCAN+rVV10's barriers have a median error of 26% against 87 measurements, which misses our mark of 20%.", "Against 26 measured adsorption energies of metal atoms, nearly all on metals, r²SCAN+rVV10's median error is 26% (0.53 eV; always guessing the measured median gives 15%), and it binds too strongly in 21. That misses our mark of 10%.", "A harder search from other starts, begun on another potential, was made for 7 random cases of this sort (1 slower one had not ended, and may do worse). It changed none of 27 barriers by over 0.03 eV, and 1 more had a value in only one of the searches. Rearranged structures are only met by chance, and it met one over 0.1 eV below the usual search's lowest in none of those cases.", "In 4 random cases at steps, one more layer with a finer k-mesh and more vacuum changed barriers by a mean of 0.02 eV (4% of their mean size) and at most 0.05 eV, and adsorption energies by a mean of 0.01 eV (1% or less of their mean size) and at most 0.01 eV. It changed one case's Ehrlich–Schwoebel barriers by more, from +0.09 to -0.06 eV by a hop, and from -0.07 to -0.16 by exchange. Wider terraces weren't tried. "], "meanings": "An adsorption energy is from the clean slab and the free atom, and is negative where the atom binds. The terrace's hop runs along the step, between the first and second rows behind the edge's own. A barrier for descending counts from the lowest site at the brink, or from the terrace's if the brink has none. An Ehrlich–Schwoebel barrier is the descent's saddle less that of the terrace's hop. In an exchange the adatom takes the place of an atom of the edge, and pushes it out to the step's foot. Exchange on the terrace and along the foot isn't covered, though on some (100) faces it is the terrace's easier move.", "energies_eV": {"barrier for hopping on the terrace": {"PBEsol": 0.048, "r²SCAN+rVV10": 0.044, "RPBE": 0.047}, "barrier for hopping along the step's foot": {"PBEsol": 0.426, "r²SCAN+rVV10": 0.436, "RPBE": 0.327}, "barrier for descending by a hop": {"PBEsol": 0.51, "r²SCAN+rVV10": 0.536, "RPBE": 0.299}, "Ehrlich–Schwoebel barrier, by a hop": {"PBEsol": 0.235, "r²SCAN+rVV10": 0.291, "RPBE": 0.027}, "barrier for descending by exchange": {"PBEsol": 0.147, "r²SCAN+rVV10": 0.192, "RPBE": 0.114}, "Ehrlich–Schwoebel barrier, by exchange": {"PBEsol": -0.128, "r²SCAN+rVV10": -0.053, "RPBE": -0.158}, "energy at the step's foot, from the terrace": {"PBEsol": -0.809, "r²SCAN+rVV10": -0.722, "RPBE": -0.63}, "adsorption energy at the step's foot": {"PBEsol": -3.892, "r²SCAN+rVV10": -3.872, "RPBE": -2.915}}, "agreement_between_methods": ["The barrier for hopping along the step's foot spans 0.109 eV among these 3 methods, or 28% of their mean size.", "The adsorption energy at the step's foot spans 0.977 eV among these 3 methods, or 27% of their mean size.", "Of descent by a hop and descent by exchange, descent by exchange is lower in PBEsol, r²SCAN+rVV10 and RPBE.", "They agree on the sign of each energy that more than one of them gives."], "rates_per_second": {"about": "At 25, 100, 250 and 400 °C, for crossing one copy of that saddle from the site that its barrier counts from, by transition-state theory with no tunnelling or recrossing. Every method takes PBEsol's prefactors, which treat the adatom alone, on a held slab, as a quantum harmonic oscillator. The prefactors haven't been checked against measurements, and an error of 0.1 eV in a barrier changes a rate 49-fold at 25 °C and 5.6-fold at 400 °C.", "hopping on the terrace": {"prefactor": "2.0e12, 2.0e12, 2.0e12, 2.0e12 (from vibrations of 2.7, 2.8 and 5.8 THz at the site, and 3.7 and 5.9 THz across the saddle)", "note": "The barrier is under 3 kT from 25 °C in PBEsol, r²SCAN+rVV10 and RPBE. The motion is then no longer by separate hops, and the rate is only a scale.", "PBEsol": "3.1e11, 4.6e11, 7.0e11, 8.9e11", "r²SCAN+rVV10": "3.7e11, 5.2e11, 7.6e11, 9.5e11", "RPBE": "3.3e11, 4.7e11, 7.1e11, 9.0e11", "fastest_over_slowest": "1.2, 1.1, 1.1, 1.1"}, "hopping along the step's foot": {"prefactor": "3.6e12, 3.6e12, 3.6e12, 3.6e12 (from vibrations of 3.3, 4.3 and 5.1 THz at the site, and 3.8 and 5.3 THz across the saddle)", "PBEsol": "2.3e5, 6.4e6, 2.8e8, 2.3e9", "r²SCAN+rVV10": "1.5e5, 4.7e6, 2.3e8, 2.0e9", "RPBE": "1.1e7, 1.4e8, 2.5e9, 1.3e10", "fastest_over_slowest": "70, 30, 11, 6.5"}, "descending by a hop": {"prefactor": "2.9e12, 2.9e12, 2.9e12, 2.9e12 (from vibrations of 2.2, 3.0 and 5.9 THz at the site, and 2.5 and 5.4 THz across the saddle)", "PBEsol": "7.0e3, 3.8e5, 3.5e7, 4.4e8", "r²SCAN+rVV10": "2.5e3, 1.7e5, 2.0e7, 2.8e8", "RPBE": "2.6e7, 2.7e8, 3.8e9, 1.7e10", "fastest_over_slowest": "1.0e4, 1.6e3, 1.9e2, 59"}, "descending by exchange": {"prefactor": "2.0e12, 2.0e12, 2.0e12, 2.0e12 (assumed to be that for hopping on the terrace, so these rates may be tenfold off or more)", "note": "The barrier is under 3 kT from 250 °C in RPBE, and from 400 °C in PBEsol. The motion is then no longer by separate hops, and the rate is only a scale.", "PBEsol": "6.6e9, 2.1e10, 7.8e10, 1.6e11", "r²SCAN+rVV10": "1.2e9, 5.2e9, 2.9e10, 7.4e10", "RPBE": "2.4e10, 5.8e10, 1.6e11, 2.8e11", "fastest_over_slowest": "21, 11, 5.6, 3.8"}}, "sites_and_saddles_in_PBEsol": {"terrace site": {"nearest_neighbours_A": "2 Cu at 2.34, 1 Cu at 2.35", "distance_beyond_the_edge's_row_A": -3.48, "height_over_the_edge's_row_A": 1.85, "most_displaced_atom_of_the_slab": "Cu, by 0.06 Å", "adatom's_Bader_charge_e": 0.04, "adatom's_Hirshfeld_moment_muB_along_the_top_layer's": 0.0, "change_in_the_work_function_eV": -0.25, "atoms_around_the_adatom_A": "Cu 0.00 0.00 0.00; Cu 0.06 -1.82 -1.46; Cu -1.25 0.36 -1.94; Cu 1.32 0.35 -1.91; Cu 0.04 2.45 -2.27; Cu -2.49 -1.76 -1.43; Cu 2.54 -1.76 -1.44; Cu 0.04 0.62 -4.05; Cu -1.22 -1.52 -3.62; Cu 1.30 -1.52 -3.61; Cu -1.23 -3.82 -1.11"}, "saddle on the terrace": {"energy_over_the_terrace_site_eV": 0.048, "nearest_neighbours_A": "1 Cu at 2.27, 1 Cu at 2.30, 1 Cu at 2.69, 1 Cu at 2.70", "distance_beyond_the_edge's_row_A": -3.1, "height_over_the_edge's_row_A": 1.83, "most_displaced_atom_of_the_slab": "Cu, by 0.15 Å", "adatom's_Bader_charge_e": 0.03, "adatom's_Hirshfeld_moment_muB_along_the_top_layer's": 0.0, "change_in_the_work_function_eV": -0.25, "adatom's_rough_share_of_the_motion_along_the_path": 0.97, "atoms_around_the_adatom_A": "Cu 0.00 0.00 0.00; Cu -0.61 -1.50 -1.59; Cu 0.73 0.77 -2.04; Cu -1.79 0.70 -1.88; Cu 1.87 -1.33 -1.43; Cu -0.56 2.84 -2.36; Cu -3.13 -1.42 -1.51; Cu 3.22 0.75 -1.97; Ti 0.66 -3.69 -1.04; Cu 0.68 -1.14 -3.69; Cu -1.89 -3.49 -1.17"}, "site at the brink": {"energy_over_the_terrace_site_eV": -0.228, "nearest_neighbours_A": "1 Cu at 2.28, 2 Cu at 2.39", "distance_beyond_the_edge's_row_A": -1.09, "height_over_the_edge's_row_A": 1.83, "most_displaced_atom_of_the_slab": "Cu, by 0.17 Å", "adatom's_Bader_charge_e": -0.08, "adatom's_Hirshfeld_moment_muB_along_the_top_layer's": 0.01, "change_in_the_work_function_eV": -0.2, "atoms_around_the_adatom_A": "Cu 0.00 0.00 0.00; Cu 0.00 -1.60 -1.63; Cu 1.29 0.59 -1.92; Cu -1.28 0.59 -1.92; Ti 2.52 -1.66 -1.41; Ti -2.52 -1.66 -1.41; Cu 0.00 2.70 -2.36; Cu -1.27 -1.33 -3.66; Cu 1.28 -1.33 -3.66; Cu 0.00 0.82 -4.07"}, "saddle of the descent by a hop": {"energy_over_the_terrace_site_eV": 0.282, "nearest_neighbours_A": "1 Cu at 2.27, 1 Ti at 2.52", "distance_beyond_the_edge's_row_A": 1.16, "height_over_the_edge's_row_A": 1.75, "most_displaced_atom_of_the_slab": "Ti, by 0.05 Å", "adatom's_Bader_charge_e": -0.23, "adatom's_Hirshfeld_moment_muB_along_the_top_layer's": 0.04, "change_in_the_work_function_eV": -0.08, "adatom's_rough_share_of_the_motion_along_the_path": 0.97, "atoms_around_the_adatom_A": "Cu 0.00 0.00 0.00; Cu 0.83 0.80 -1.95; Ti -1.72 0.49 -1.78; Cu -0.48 2.81 -2.29; Cu 0.80 -1.22 -3.44; Ti 3.32 0.52 -1.80; Cu -0.47 0.89 -4.01; Cu -1.72 -1.27 -3.59; Cu 2.09 2.83 -2.30"}, "saddle of the descent by exchange": {"energy_over_the_terrace_site_eV": -0.081, "nearest_neighbours_A": "1 Cu at 2.28, 2 Cu at 2.38, 1 Ti at 2.78, 1 Ti at 2.81", "distance_beyond_the_edge's_row_A": -0.64, "height_over_the_edge's_row_A": 1.39, "most_displaced_atom_of_the_slab": "Cu, by 1.11 Å, with its neighbours 1 Cu at 2.23, 1 Cu at 2.28, 1 Ti at 2.56, 1 Ti at 2.63 Å", "adatom's_Bader_charge_e": -0.25, "adatom's_Hirshfeld_moment_muB_along_the_top_layer's": 0.02, "change_in_the_work_function_eV": 0.06, "adatom's_rough_share_of_the_motion_along_the_path": 0.18, "atoms_around_the_adatom_A": "Cu 0.00 0.00 0.00; Cu 0.07 -2.00 -1.09; Cu 1.27 1.20 -1.61; Cu -1.27 1.20 -1.61; Ti -2.37 -1.02 -1.03; Ti 2.42 -1.00 -1.03; Cu 1.22 -0.80 -3.25; Cu -1.23 -0.80 -3.26; Cu -0.01 3.28 -2.03; Cu 0.00 1.35 -3.74"}, "site at the step's foot": {"energy_over_the_terrace_site_eV": -0.809, "nearest_neighbours_A": "1 Cu at 2.34, 1 Cu at 2.44, 1 Cu at 2.46, 1 Cu at 2.48, 1 Ti at 2.55", "distance_beyond_the_edge's_row_A": 2.29, "height_over_the_edge's_row_A": -0.06, "most_displaced_atom_of_the_slab": "Cu, by 0.18 Å", "adatom's_Bader_charge_e": -0.17, "adatom's_Hirshfeld_moment_muB_along_the_top_layer's": 0.0, "change_in_the_work_function_eV": 0.06, "atoms_around_the_adatom_A": "Cu 0.00 0.00 0.00; Cu 1.14 0.24 -2.03; Cu 1.02 2.19 -0.33; Cu -0.21 -1.90 -1.55; Cu -1.47 0.20 -1.98; Ti -1.52 2.04 -0.21; Cu 2.32 -1.90 -1.56; Cu -0.23 2.37 -2.45; Cu -2.72 -1.90 -1.56; Ti 3.54 1.96 -0.25; Cu 2.32 2.37 -2.46; Cu 3.61 0.20 -2.04; Cu 1.05 -1.58 -3.73"}, "saddle along the step's foot": {"energy_over_the_terrace_site_eV": -0.383, "nearest_neighbours_A": "1 Cu at 2.32, 1 Cu at 2.39, 1 Cu at 2.50, 1 Ti at 2.60", "distance_beyond_the_edge's_row_A": 2.88, "height_over_the_edge's_row_A": -0.13, "most_displaced_atom_of_the_slab": "Cu, by 0.09 Å", "adatom's_Bader_charge_e": -0.15, "adatom's_Hirshfeld_moment_muB_along_the_top_layer's": 0.03, "change_in_the_work_function_eV": 0.04, "adatom's_rough_share_of_the_motion_along_the_path": 0.86, "atoms_around_the_adatom_A": "Cu 0.00 0.00 0.00; Cu -0.23 0.82 -2.16; Cu 1.08 -1.34 -1.65; Cu -1.45 -1.29 -1.58; Ti -0.22 2.57 -0.30; Cu 2.30 0.83 -1.87; Cu -2.74 0.84 -1.90; Cu -0.20 -3.42 -1.19; Cu 2.30 2.83 -0.41; Cu -0.21 -1.01 -3.81; Cu -2.73 2.84 -0.43; Cu 1.04 2.96 -2.51; Cu 3.59 -1.31 -1.63; Cu -1.47 2.96 -2.52"}}, "clean_surface": {"work_function_eV": {"PBEsol": 4.35, "r²SCAN+rVV10": 4.26, "RPBE": 4.04}, "largest_Hirshfeld_moment_of_an_atom_muB": {"PBEsol": 0.79, "r²SCAN+rVV10": 1.4, "RPBE": 1.25}}, "free_atom": {"moment_muB": {"PBEsol": 1.0, "r²SCAN+rVV10": 1.0, "RPBE": 1.0}}, "run_times": ["r²SCAN+rVV10 relaxation of a bulk metal in the DFT code (1 atoms): 8 s on 8 vCPUs (AMD EPYC).", "r²SCAN+rVV10 relaxation of a clean slab (80 atoms): 959 s on 16 vCPUs (AMD EPYC).", "PBEsol relaxation of a bulk metal in the DFT code (1 atoms): 7 s on 8 vCPUs (AMD EPYC).", "PBEsol relaxation of a clean slab, 2 runs (80 atoms): 144 to 474 s each on 16 vCPUs (AMD EPYC).", "search for sites and paths on the learned potential PET-MAD-S v1.6.0 (81 atoms): 826 s on 8 vCPUs (AMD EPYC).", "PBEsol single points that steer the search in the DFT code, 12 runs (81 atoms): 171 to 548 s each on 16 vCPUs (AMD EPYC, Intel Xeon).", "search for sites and paths on the learned potential PET-OMAD-S v1.0.0, corrected to the DFT points so far, 3 runs (81 atoms): 280 to 686 s each on 8 vCPUs (AMD EPYC, Intel Xeon).", "PBEsol points that settle a minimum, and its search for lower states, in the DFT code, 3 runs (81 atoms): 444 to 770 s each on 16 vCPUs (AMD EPYC, Intel Xeon).", "PBEsol points that settle a saddle, and its search for lower states, in the DFT code, 5 runs (81 atoms): 623 to 1,064 s each on 16 vCPUs (AMD EPYC, Intel Xeon).", "PBEsol single point of a clean slab, with the search for lower states, in the DFT code (80 atoms): 757 s on 16 vCPUs (AMD EPYC).", "PBEsol states of a free atom in the DFT code (1 atoms): 11 s on 8 vCPUs (AMD EPYC).", "PBEsol single points for the adatom's vibrations in the DFT code, 6 runs (81 atoms): 353 to 798 s each on 16 vCPUs (AMD EPYC, Intel Xeon).", "r²SCAN+rVV10 single point of a clean slab, with the search for lower states, in the DFT code (80 atoms): 1,239 s on 16 vCPUs (Intel Xeon).", "r²SCAN+rVV10 states of a free atom in the DFT code (1 atoms): 31 s on 8 vCPUs (AMD EPYC).", "r²SCAN+rVV10 points that settle a minimum, and its search for lower states, in the DFT code, 3 runs (81 atoms): 1,162 to 2,027 s each on 16 vCPUs (AMD EPYC, Intel Xeon).", "r²SCAN+rVV10 points that settle a saddle, and its search for lower states, in the DFT code, 5 runs (81 atoms): 626 to 4,089 s each on 16 vCPUs (AMD EPYC, Intel Xeon).", "RPBE relaxation of a bulk metal in the DFT code (1 atoms): 6 s on 8 vCPUs (AMD EPYC).", "RPBE relaxation of a clean slab, 2 runs (80 atoms): 96 to 647 s each on 16 vCPUs (AMD EPYC, Intel Xeon).", "RPBE single point of a clean slab, with the search for lower states, in the DFT code (80 atoms): 1,208 s on 16 vCPUs (Intel Xeon).", "RPBE states of a free atom in the DFT code (1 atoms): 11 s on 8 vCPUs (AMD EPYC).", "RPBE points that settle a minimum, and its search for lower states, in the DFT code, 3 runs (81 atoms): 412 to 738 s each on 16 vCPUs (AMD EPYC, Intel Xeon).", "RPBE points that settle a saddle, and its search for lower states, in the DFT code, 5 runs (81 atoms): 540 to 847 s each on 16 vCPUs (AMD EPYC, Intel Xeon)."]}